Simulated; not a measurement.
{"formula": "Zr3AuP", "space_group": "Cmcm", "property": "relaxed structure and formation energy", "method": {"name": "r²SCAN", "program": "our DFT code", "known_error": "On compounds other than oxides and halides in our tests, it missed measured formation enthalpies by 0.06 eV per atom and volumes by 1.6% on average. Its competing phases and elements may have used any of our builds. Put on one zero, their energies agreed within 0.13 meV per atom in nine of ten, but about one magnetic run in fifty ended in another state."}, "notes": ["A learned potential took the relaxation's first steps, and DFT finished it. No distortion of lower symmetry was looked for, except any that an order of spins or orbitals brings, so the crystal may be unstable against one.", "The values with spin–orbit coupling rest on a further run, with no atom moved. All the others leave it out. In our tests on six compounds, our DFT code and VASP differed by 0.01 eV per atom on average in the coupling's effect on the formation energy.", "The hull is built from a list of measured and predicted phases of these elements, in the same method. Most of those were relaxed by a learned potential and then loosely by DFT, which in a few left the potential's cell as it was.", "In our tests the cohesive energies of 22 transition metals missed by 0.4 eV per atom on average, and a compound carries its elements' errors in proportion.", "The states at the Fermi level are averaged over about 0.1 eV.", "A label such as Zr1 counts that element's sites, in the structure's order.", "The formation energy is relative to ω-Zr (lower in r²SCAN than its usual form), fcc Au and black P (measured enthalpies usually start from red P or else from white P, which lies higher).", "Our list of phases has no other structure of this formula, so none was compared."], "values": {"formation_energy_eV_per_atom": -0.899, "energy_above_hull_meV_per_atom": 57, "cohesive_energy_eV_per_atom": 5.67, "band_gap_eV": 0.0, "states_at_fermi_level_per_eV_per_atom": 0.82, "unenhanced_sommerfeld_coefficient_mJ_per_K2_per_mol_of_atoms": 1.93, "density_g_per_cm3": 8.08, "volume_Å3_per_atom": 20.63, "magnetic_order": "none", "formation_energy_with_spin_orbit_eV_per_atom": -0.921, "band_gap_with_spin_orbit_eV": 0.0, "states_at_fermi_level_with_spin_orbit_per_eV_per_atom": 0.81, "dimensions_of_bonding": 3, "is_polar": false, "nearest_neighbours_Å": {"Zr–P": 2.52, "Zr–Au": 2.84}, "neighbours": {"Zr1": "2 P at 2.52 Å (146° apart), 2 Au at 2.84 Å and 10 Zr (4 at 3.52, 4 at 3.65 and 2 at 3.69 Å) [1 more Au at 3.63 Å]", "Zr2": "2 P at 2.54 Å (93° apart), 3 Au (2 at 2.88 and 1 at 3.26 Å) and 10 Zr at 3.32 to 3.69 Å", "Au": "8 Zr (2 at 2.84, 4 at 2.88 and 2 at 3.26 Å)", "P": "6 Zr (2 at 2.52 and 4 at 2.54 Å) [PZr₆ octahedron]"}, "shortest_distances_of_other_pairs_Å": {"Au–Au": 3.69}, "lowest_mixture_of_other_formulas": [{"formula": "Zr7P4", "space_group": "C2/m", "share_of_atoms": 0.44, "formation_energy_eV_per_atom": -1.286, "structure_is_from": "the Materials Project"}, {"formula": "ZrAu", "space_group": "P4/nmm", "share_of_atoms": 0.4, "formation_energy_eV_per_atom": -0.599, "structure_is_by_analogy": true}, {"formula": "Zr3P", "space_group": "P4_2/n", "share_of_atoms": 0.16, "formation_energy_eV_per_atom": -0.944, "structure_is_from": "the Materials Project"}], "energy_above_that_mixture_meV_per_atom": 57}, "structure": {"cell": {"a": 3.688, "b": 11.586, "c": 9.654}, "sites": [["Zr", "4c", 0, 0.0631, 0.25], ["Zr", "8f", 0, 0.3576, 0.0616], ["Au", "4c", 0, 0.7497, 0.25], ["P", "4a", 0, 0, 0]], "relaxed_in": "r²SCAN", "before_relaxation": {"source": "a calculated one from the Open Quantum Materials Database", "space_group": "Cmcm", "cell": {"a": 3.686, "b": 11.623, "c": 9.73}, "sites": [["Zr", "4c", 0, 0.0593, 0.25], ["Zr", "8f", 0, 0.357, 0.0604], ["Au", "4c", 0, 0.7485, 0.25], ["P", "4a", 0, 0, 0]]}}, "notes_on_the_results": {"notes": ["No lower state came from starting with parallel or opposed spins."]}, "run_times": {"relaxation_and_ground_state": ["The learned potential PET-MAD, first guess at the structure, which DFT may not use (10 atoms): 16 s on 4 vCPUs (AMD EPYC).", "Our DFT code, r²SCAN single point, 9 runs (10 atoms): from 6 s (180 k-points, light settings) to 54 s (180 k-points, spin-polarised, light settings) on 4 vCPUs, summing to 3.2 min.", "Our DFT code, r²SCAN single point, 3 runs (spin-polarised, light settings): from 8 s (10 atoms, 180 k-points) to 41 s (20 atoms, 96 k-points) on 16 vCPUs, summing to 70 s.", "Our DFT code, r²SCAN relaxation (10 atoms, 192 k-points, 5 steps): 13 s on 16 vCPUs (Intel Xeon).", "Our DFT code, r²SCAN single point with band energies (10 atoms, 216 k-points, bands at 187 k-points): 10 s on 16 vCPUs (AMD EPYC).", "Our DFT code, r²SCAN single point with density of states (10 atoms, 96 k-points, 768-point k-mesh for the density of states): 6 s on 16 vCPUs (AMD EPYC).", "Our DFT code, r²SCAN+SOC single point with density of states (10 atoms, 96 k-points, 768-point k-mesh for the density of states): 45 s on 16 vCPUs (Intel Xeon).", "Together these used 52 vCPU-minutes."]}}